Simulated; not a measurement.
{"material": "amorphous Sc₀.₈Ca₀.₂O₁.₄ on In₂AsP", "family": "amorphous insulators on silicon, germanium and other cubic channels", "design": {"channel": "In2AsP", "host": "Sc", "guest": "Ca", "share": 0.2, "nitrogen": 0}, "what": "one periodic stack of amorphous Sc₀.₈Ca₀.₂O₁.₄ and In₂AsP(001), with two interfaces", "formula": "Ca13In48Sc52As20O103P20", "method": "A stack is periodic, with two abrupt interfaces on In₂AsP(001), and has no native oxide, interlayer, hydrogen or fixed charge. Both of the channel's faces end in In. The insulator has just enough extra anions to take the electrons of the faces' cut bonds. The channel is an unstrained, ordered cell of eight atoms, and not a random alloy. The insulator was melted and quenched between the faces by the learned potential PET-MAD, with every mass set to 25 u, under restraints that keep the channel whole, its back bonds free of anions, the anions apart and the film unpolarised. Then r²SCAN relaxed it for up to about eight steps at one k-point, with the channel's inner planes held, and lined up the two sides by the potentials at their atoms. The insulator's edges are medians over 6 cells of the glass alone, which PET-MAD quenched and r²SCAN relaxed. They are from PBE0 with 1/ε∞ of exact exchange, in one snapshot of PET-MAD's zero-point and 300 K vibrations. The channel's edges are HSE06's at r²SCAN's lattice, with the valence edge raised as spin–orbit coupling raises r²SCAN's. The code is our DFT code, but for the channel's lattice and spin–orbit shift and the glass's ε∞, which are VASP's.", "check_against_measurements": {"summary": "This method failed its check, against internal photoemission from one group on 12 channels and photoemission from seven groups on silicon. Between channels, a change in the insulator's conduction edge over the channel's valence edge was 0.68 eV off (root mean square), where 0.5 was allowed and predicting no change gives 0.70. A change of insulator was 0.69 eV off for electrons, against 0.64, and 0.87 for holes, against 0.92. Without silica, both were about twice as far off as predicting no change. Against internal photoemission, the conduction edges of insulators other than silica lay 0.5 eV too low on silicon, on average, and 0.5 eV too high on germanium. Barriers for holes were 0.7 eV too high on average, and Al₂O₃'s and HfO₂'s on silicon 0.9 to 2.3 eV too high. Nine of the alloy channels weren't compared, SiGe among them. The channel's gap, which the barrier for electrons subtracts, is unchecked, as are the density, the permittivity and the bonds.", "properties": {}}, "caveats": ["The potential feels no long-range field, and it sets where the ions near the interface end up, and so the interface's dipole. Melting eight pairs again in r²SCAN moved their mean barriers by up to 0.7 eV, and the standard errors leave that out.", "A stack has a gap if r²SCAN gives it over 0.3 eV at its one k-point. The others are averaged in, and the mean is unsound if they are the majority.", "By our own rule, a cell is partly crystallised if its cations' strongest Bragg peak is over half a perfect crystal's. Glassy ones have 0.15 to 0.4 of it, and some lie between.", "The hybrid's gaps of these glasses can miss those of real films by about 2 eV either way. Silica's is 9.9 eV against a measured 8.9 (Afanas'ev and Stesmans, 2000)."], "this_stack": {"electron_barrier_ev": 3.339, "hole_barrier_ev": 1.789, "r2scan_gap_at_one_k_point_ev": 1.305}, "mean_of_all_stacks": {"electron_barrier_ev": 2.957, "hole_barrier_ev": 2.17, "percent_with_a_gap": 100.0}, "partly_crystallised": false, "strongest_bragg_peak_of_the_cations": 0.207, "mean_atom_of_the_channel_faces": {"bonds_to_insulator_anions": 2.0, "bonds_to_insulator_cations": 0.062, "bonds_along_the_face": 0.0, "share_with_under_four_bonds": 0.125}, "largest_force_left_ev_angstrom": 0.169, "quench_ps": 13.8, "structure_from_learned_potential": {"lattice_angstrom": [[12.012, 0.0, 0.0], [0.0, 12.012, 0.0], [0.0, 0.0, 33.659]], "sites_fractional": [["In", 0.9715, 0.9944, 0.4484], ["In", 0.264, 0.2817, 0.4525], ["In", 0.0199, 0.5093, 0.4386], ["In", 0.223, 0.7664, 0.4466], ["In", 0.5285, 0.0059, 0.4477], ["In", 0.7401, 0.2545, 0.4453], ["In", 0.4928, 0.4889, 0.4474], ["In", 0.7339, 0.8035, 0.4649], ["P", 0.1387, 0.3746, 0.3991], ["As", 0.3738, 0.1258, 0.4098], ["P", 0.1092, 0.8896, 0.4017], ["As", 0.3738, 0.6367, 0.4059], ["P", 0.624, 0.3818, 0.4024], ["As", 0.8738, 0.1346, 0.401], ["P", 0.6336, 0.8745, 0.4003], ["As", 0.8616, 0.636, 0.4106], ["In", 0.01, 0.2533, 0.356], ["In", 0.2471, 0.0041, 0.3589], ["In", 0.9958, 0.7461, 0.3593], ["In", 0.255, 0.5089, 0.3565], ["In", 0.5013, 0.2473, 0.3589], ["In", 0.7485, 0.0026, 0.3558], ["In", 0.5058, 0.7501, 0.3575], ["In", 0.752, 0.5088, 0.3588], ["P", 0.125, 0.125, 0.3123], ["As", 0.375, 0.375, 0.3123], ["P", 0.125, 0.625, 0.3123], ["As", 0.375, 0.875, 0.3123], ["P", 0.625, 0.125, 0.3123], ["As", 0.875, 0.375, 0.3123], ["P", 0.625, 0.625, 0.3123], ["As", 0.875, 0.875, 0.3123], ["In", 0.004, 0.0, 0.2676], ["In", 0.246, 0.25, 0.2676], ["In", 0.004, 0.5, 0.2676], ["In", 0.246, 0.75, 0.2676], ["In", 0.504, 0.0, 0.2676], ["In", 0.746, 0.25, 0.2676], ["In", 0.504, 0.5, 0.2676], ["In", 0.746, 0.75, 0.2676], ["P", 0.125, 0.375, 0.223], ["As", 0.375, 0.125, 0.223], ["P", 0.125, 0.875, 0.223], ["As", 0.375, 0.625, 0.223], ["P", 0.625, 0.375, 0.223], ["As", 0.875, 0.125, 0.223], ["P", 0.625, 0.875, 0.223], ["As", 0.875, 0.625, 0.223], ["In", 0.004, 0.25, 0.1784], ["In", 0.246, 0.0, 0.1784], ["In", 0.004, 0.75, 0.1784], ["In", 0.246, 0.5, 0.1784], ["In", 0.504, 0.25, 0.1784], ["In", 0.746, 0.0, 0.1784], ["In", 0.504, 0.75, 0.1784], ["In", 0.746, 0.5, 0.1784], ["P", 0.125, 0.125, 0.1338], ["As", 0.375, 0.375, 0.1338], ["P", 0.125, 0.625, 0.1338], ["As", 0.375, 0.875, 0.1338], ["P", 0.625, 0.125, 0.1338], ["As", 0.875, 0.375, 0.1338], ["P", 0.625, 0.625, 0.1338], ["As", 0.875, 0.875, 0.1338], ["In", 0.0076, 0.0092, 0.0861], ["In", 0.2418, 0.2492, 0.0898], ["In", 0.0037, 0.5048, 0.0907], ["In", 0.2475, 0.7509, 0.0876], ["In", 0.5139, 0.9908, 0.0866], ["In", 0.7475, 0.2459, 0.0873], ["In", 0.5079, 0.5035, 0.0875], ["In", 0.7465, 0.7477, 0.0884], ["P", 0.1289, 0.3867, 0.0485], ["As", 0.3707, 0.1185, 0.0472], ["P", 0.1444, 0.8887, 0.0436], ["As", 0.3923, 0.6415, 0.0404], ["P", 0.6306, 0.3782, 0.0436], ["As", 0.8816, 0.1381, 0.0379], ["P", 0.6326, 0.8632, 0.0404], ["As", 0.8892, 0.6351, 0.0443], ["In", 0.9919, 0.3025, 0.9973], ["In", 0.294, 0.9761, 0.9932], ["In", 0.9834, 0.8054, 0.0033], ["In", 0.2716, 0.4939, 0.0061], ["In", 0.4755, 0.2682, 0.0077], ["In", 0.7987, 0.9545, 0.0015], ["In", 0.5146, 0.743, 0.9815], ["In", 0.7674, 0.5025, 0.0013], ["Sc", 0.4946, 0.1511, 0.6717], ["O", 0.0923, 0.8653, 0.525], ["O", 0.0508, 0.8974, 0.8022], ["Sc", 0.9191, 0.1897, 0.7517], ["O", 0.0732, 0.9645, 0.5972], ["O", 0.6922, 0.8943, 0.6145], ["Ca", 0.1273, 0.5118, 0.6038], ["Sc", 0.7348, 0.0713, 0.6067], ["O", 0.2286, 0.2436, 0.8882], ["O", 0.4049, 0.2823, 0.5604], ["Sc", 0.0854, 0.9343, 0.9148], ["O", 0.0724, 0.1936, 0.8049], ["O", 0.0973, 0.6365, 0.5549], ["O", 0.0081, 0.0805, 0.502], ["O", 0.135, 0.8135, 0.8781], ["O", 0.1715, 0.4116, 0.8235], ["O", 0.9799, 0.064, 0.9405], ["Sc", 0.1769, 0.995, 0.7183], ["O", 0.4835, 0.7715, 0.7582], ["Sc", 0.8089, 0.3411, 0.564], ["O", 0.1788, 0.2244, 0.503], ["O", 0.546, 0.1222, 0.795], ["O", 0.7237, 0.99, 0.9472], ["O", 0.5456, 0.5478, 0.5021], ["Sc", 0.4079, 0.4537, 0.537], ["Ca", 0.4162, 0.3625, 0.7385], ["Sc", 0.5959, 0.7662, 0.6511], ["Sc", 0.1726, 0.2892, 0.768], ["Ca", 0.4546, 0.7425, 0.4948], ["Sc", 0.2121, 0.3811, 0.9288], ["Sc", 0.1175, 0.6943, 0.7552], ["Ca", 0.7286, 0.0021, 0.7038], ["Sc", 0.1566, 0.6794, 0.9172], ["Sc", 0.9948, 0.0045, 0.6515], ["O", 0.3343, 0.2683, 0.791], ["O", 0.1879, 0.536, 0.954], ["Sc", 0.9915, 0.2702, 0.6268], ["Sc", 0.648, 0.5064, 0.7218], ["O", 0.2352, 0.43, 0.5541], ["O", 0.4432, 0.7204, 0.648], ["Sc", 0.6591, 0.6158, 0.9144], ["Sc", 0.9412, 0.9189, 0.7555], ["O", 0.9265, 0.9392, 0.8757], ["O", 0.8913, 0.1121, 0.6264], ["O", 0.1547, 0.2458, 0.611], ["Sc", 0.1774, 0.5485, 0.5148], ["O", 0.5945, 0.3733, 0.7597], ["O", 0.3996, 0.0852, 0.6299], ["Sc", 0.8415, 0.0495, 0.9061], ["O", 0.4356, 0.2313, 0.8724], ["O", 0.0774, 0.7922, 0.9531], ["O", 0.2958, 0.8979, 0.6825], ["O", 0.1334, 0.052, 0.8742], ["Sc", 0.3149, 0.0893, 0.8861], ["Sc", 0.7047, 0.1236, 0.5239], ["O", 0.022, 0.6298, 0.8011], ["Sc", 0.16, 0.5804, 0.834], ["O", 0.2892, 0.0767, 0.5621], ["Ca", 0.4631, 0.4818, 0.6483], ["O", 0.1131, 0.7115, 0.6401], ["Ca", 0.8715, 0.4901, 0.7855], ["O", 0.5031, 0.6904, 0.9207], ["O", 0.7086, 0.2143, 0.5734], ["O", 0.2714, 0.6424, 0.8755], ["O", 0.5267, 0.76, 0.5565], ["O", 0.8852, 0.4171, 0.8526], ["O", 0.2355, 0.0123, 0.9382], ["O", 0.2652, 0.831, 0.6021], ["O", 0.058, 0.3675, 0.8995], ["O", 0.7463, 0.4916, 0.5686], ["Sc", 0.1071, 0.7934, 0.5823], ["O", 0.5792, 0.0411, 0.5579], ["O", 0.3712, 0.3959, 0.4774], ["Sc", 0.2359, 0.2607, 0.5601], ["Sc", 0.6628, 0.2327, 0.7758], ["Sc", 0.1957, 0.5205, 0.6903], ["Sc", 0.3898, 0.6373, 0.7605], ["Sc", 0.932, 0.4938, 0.905], ["O", 0.8843, 0.6309, 0.6422], ["O", 0.2994, 0.9474, 0.7596], ["O", 0.4837, 0.0277, 0.8948], ["O", 0.0489, 0.5994, 0.8833], ["Sc", 0.9898, 0.7185, 0.6772], ["O", 0.8422, 0.3635, 0.6259], ["O", 0.3674, 0.373, 0.9747], ["O", 0.0403, 0.4262, 0.4924], ["O", 0.4389, 0.5364, 0.8146], ["O", 0.786, 0.8569, 0.7472], ["Sc", 0.7641, 0.2913, 0.6775], ["O", 0.7531, 0.182, 0.7274], ["O", 0.4912, 0.5256, 0.5814], ["Sc", 0.0041, 0.2633, 0.5076], ["O", 0.2441, 0.6832, 0.795], ["Sc", 0.5561, 0.1336, 0.8537], ["O", 0.6504, 0.4305, 0.665], ["Ca", 0.9618, 0.7196, 0.5111], ["O", 0.6837, 0.6686, 0.6106], ["O", 0.8876, 0.4183, 0.9654], ["O", 0.8113, 0.4381, 0.7179], ["O", 0.9286, 0.8048, 0.5711], ["O", 0.6598, 0.1412, 0.6558], ["O", 0.8185, 0.2631, 0.5022], ["O", 0.713, 0.1357, 0.8788], ["Sc", 0.0081, 0.0477, 0.8309], ["Sc", 0.279, 0.7439, 0.6599], ["O", 0.329, 0.612, 0.5215], ["O", 0.3517, 0.4378, 0.8927], ["O", 0.8181, 0.6137, 0.9036], ["O", 0.7308, 0.7313, 0.5223], ["O", 0.5838, 0.5047, 0.8794], ["O", 0.6474, 0.5986, 0.9731], ["O", 0.6667, 0.6628, 0.6954], ["Sc", 0.6516, 0.7617, 0.7413], ["O", 0.6311, 0.1357, 0.4701], ["Sc", 0.6294, 0.6081, 0.5523], ["Sc", 0.5564, 0.0289, 0.9454], ["Sc", 0.6399, 0.8765, 0.5507], ["O", 0.2326, 0.392, 0.7236], ["O", 0.422, 0.2962, 0.6759], ["Sc", 0.9627, 0.9622, 0.5453], ["O", 0.2195, 0.1517, 0.7361], ["O", 0.0434, 0.5846, 0.7147], ["O", 0.2816, 0.5567, 0.6411], ["Sc", 0.4257, 0.9041, 0.7209], ["Sc", 0.4217, 0.5831, 0.8762], ["O", 0.2599, 0.6625, 0.7169], ["O", 0.9039, 0.8615, 0.658], ["Sc", 0.0303, 0.3238, 0.8414], ["O", 0.59, 0.8754, 0.6988], ["O", 0.6333, 0.3094, 0.8353], ["O", 0.4615, 0.0706, 0.7218], ["O", 0.9344, 0.2607, 0.6881], ["Ca", 0.2113, 0.0015, 0.5075], ["O", 0.9742, 0.2958, 0.5637], ["O", 0.3351, 0.0403, 0.8315], ["Sc", 0.0755, 0.1806, 0.9129], ["O", 0.1281, 0.2642, 0.9629], ["O", 0.9389, 0.1859, 0.8719], ["O", 0.6888, 0.573, 0.7801], ["Sc", 0.5932, 0.4698, 0.8144], ["O", 0.3255, 0.87, 0.4788], ["Ca", 0.2369, 0.8759, 0.8221], ["O", 0.4708, 0.5343, 0.7224], ["Sc", 0.3711, 0.1005, 0.7775], ["Ca", 0.2334, 0.2431, 0.6726], ["O", 0.5399, 0.19, 0.9587], ["O", 0.0084, 0.3578, 0.7594], ["O", 0.4548, 0.9137, 0.9766], ["Ca", 0.5026, 0.3461, 0.9177], ["O", 0.0804, 0.4139, 0.6583], ["O", 0.1123, 0.6427, 0.4678], ["Sc", 0.444, 0.1266, 0.5744], ["Sc", 0.8245, 0.7752, 0.6138], ["Ca", 0.9694, 0.765, 0.8504], ["O", 0.8861, 0.876, 0.4804], ["O", 0.156, 0.0585, 0.6626], ["Sc", 0.7894, 0.2704, 0.8524], ["Sc", 0.2481, 0.9958, 0.6169], ["O", 0.0615, 0.8215, 0.7227], ["O", 0.7941, 0.004, 0.5498], ["O", 0.5923, 0.8956, 0.4911], ["Sc", 0.7601, 0.5226, 0.6294], ["O", 0.8937, 0.0547, 0.7867], ["Sc", 0.9729, 0.4192, 0.7056], ["Sc", 0.3188, 0.3287, 0.8469], ["O", 0.9888, 0.0364, 0.7156], ["O", 0.8217, 0.2698, 0.7956], ["Ca", 0.3795, 0.6816, 0.5837]]}, "structure_after_r2scan": {"lattice_angstrom": [[12.012, 0.0, 0.0], [0.0, 12.012, 0.0], [0.0, 0.0, 33.659]], "sites_fractional": [["In", 0.9562, 0.9792, 0.4499], ["In", 0.2461, 0.2659, 0.4533], ["In", 0.0079, 0.4936, 0.4367], ["In", 0.2049, 0.7526, 0.4473], ["In", 0.5169, 0.9896, 0.4469], ["In", 0.7273, 0.2404, 0.4462], ["In", 0.4768, 0.4744, 0.447], ["In", 0.715, 0.7876, 0.4643], ["P", 0.135, 0.3669, 0.3976], ["As", 0.3663, 0.1165, 0.4099], ["P", 0.0994, 0.882, 0.4017], ["As", 0.3661, 0.6307, 0.4062], ["P", 0.6162, 0.3727, 0.4026], ["As", 0.8697, 0.129, 0.4022], ["P", 0.6294, 0.868, 0.3985], ["As", 0.8534, 0.626, 0.4096], ["In", 0.004, 0.2472, 0.3563], ["In", 0.2407, 0.9972, 0.3598], ["In", 0.9889, 0.7393, 0.3597], ["In", 0.2507, 0.504, 0.3568], ["In", 0.4947, 0.2399, 0.3596], ["In", 0.7457, 0.9996, 0.3563], ["In", 0.4997, 0.7444, 0.3579], ["In", 0.7443, 0.5006, 0.3589], ["P", 0.125, 0.125, 0.3123], ["As", 0.375, 0.375, 0.3123], ["P", 0.125, 0.625, 0.3123], ["As", 0.375, 0.875, 0.3123], ["P", 0.625, 0.125, 0.3123], ["As", 0.875, 0.375, 0.3123], ["P", 0.625, 0.625, 0.3123], ["As", 0.875, 0.875, 0.3123], ["In", 0.004, 0.0, 0.2676], ["In", 0.246, 0.25, 0.2676], ["In", 0.004, 0.5, 0.2676], ["In", 0.246, 0.75, 0.2676], ["In", 0.504, 0.0, 0.2676], ["In", 0.746, 0.25, 0.2676], ["In", 0.504, 0.5, 0.2676], ["In", 0.746, 0.75, 0.2676], ["P", 0.125, 0.375, 0.223], ["As", 0.375, 0.125, 0.223], ["P", 0.125, 0.875, 0.223], ["As", 0.375, 0.625, 0.223], ["P", 0.625, 0.375, 0.223], ["As", 0.875, 0.125, 0.223], ["P", 0.625, 0.875, 0.223], ["As", 0.875, 0.625, 0.223], ["In", 0.004, 0.25, 0.1784], ["In", 0.246, 0.0, 0.1784], ["In", 0.004, 0.75, 0.1784], ["In", 0.246, 0.5, 0.1784], ["In", 0.504, 0.25, 0.1784], ["In", 0.746, 0.0, 0.1784], ["In", 0.504, 0.75, 0.1784], ["In", 0.746, 0.5, 0.1784], ["P", 0.125, 0.125, 0.1338], ["As", 0.375, 0.375, 0.1338], ["P", 0.125, 0.625, 0.1338], ["As", 0.375, 0.875, 0.1338], ["P", 0.625, 0.125, 0.1338], ["As", 0.875, 0.375, 0.1338], ["P", 0.625, 0.625, 0.1338], ["As", 0.875, 0.875, 0.1338], ["In", 0.0069, 0.005, 0.0872], ["In", 0.2413, 0.2482, 0.0885], ["In", 0.0056, 0.5017, 0.0903], ["In", 0.2528, 0.7462, 0.0879], ["In", 0.5076, 0.9952, 0.0875], ["In", 0.7471, 0.2477, 0.0882], ["In", 0.5053, 0.5038, 0.0865], ["In", 0.7436, 0.7523, 0.0893], ["P", 0.1228, 0.381, 0.0452], ["As", 0.3642, 0.1127, 0.0443], ["P", 0.1477, 0.8877, 0.0438], ["As", 0.3843, 0.6326, 0.0367], ["P", 0.6284, 0.3747, 0.0426], ["As", 0.8841, 0.1402, 0.0381], ["P", 0.6187, 0.858, 0.0415], ["As", 0.8775, 0.6269, 0.0438], ["In", 0.9804, 0.3085, 0.993], ["In", 0.2927, 0.9689, 0.9885], ["In", 0.0206, 0.7552, 0.0094], ["In", 0.268, 0.4788, 0.0001], ["In", 0.4769, 0.2608, 0.0059], ["In", 0.7507, 0.9919, 0.0085], ["In", 0.5009, 0.7296, 0.9755], ["In", 0.7523, 0.5005, 0.9976], ["Sc", 0.4768, 0.1189, 0.6725], ["O", 0.0691, 0.8444, 0.5243], ["O", 0.0208, 0.875, 0.8003], ["Sc", 0.8944, 0.155, 0.7496], ["O", 0.0517, 0.9377, 0.5978], ["O", 0.6693, 0.871, 0.6123], ["Ca", 0.1048, 0.4848, 0.6021], ["Sc", 0.7164, 0.0476, 0.6089], ["O", 0.206, 0.2256, 0.8853], ["O", 0.3841, 0.259, 0.5605], ["Sc", 0.0654, 0.9228, 0.9136], ["O", 0.0343, 0.1619, 0.7971], ["O", 0.0731, 0.6127, 0.5533], ["O", 0.9881, 0.0617, 0.504], ["O", 0.1071, 0.7976, 0.8771], ["O", 0.1461, 0.3831, 0.8194], ["O", 0.963, 0.0533, 0.9375], ["Sc", 0.1479, 0.9645, 0.7172], ["O", 0.4547, 0.7417, 0.7571], ["Sc", 0.7887, 0.3181, 0.5654], ["O", 0.1612, 0.2024, 0.5021], ["O", 0.5574, 0.0898, 0.7916], ["O", 0.7123, 0.9783, 0.9498], ["O", 0.5264, 0.5287, 0.5019], ["Sc", 0.3878, 0.432, 0.5364], ["Ca", 0.3935, 0.337, 0.7374], ["Sc", 0.5754, 0.7475, 0.6523], ["Sc", 0.1504, 0.2622, 0.7659], ["Ca", 0.4334, 0.7241, 0.4954], ["Sc", 0.1733, 0.3758, 0.9183], ["Sc", 0.0924, 0.6694, 0.7531], ["Ca", 0.651, 0.9852, 0.7411], ["Sc", 0.1392, 0.6658, 0.9138], ["Sc", 0.9692, 0.9809, 0.6523], ["O", 0.311, 0.2395, 0.7882], ["O", 0.1738, 0.5231, 0.9507], ["Sc", 0.972, 0.2514, 0.6277], ["Sc", 0.622, 0.4813, 0.7193], ["O", 0.2153, 0.4074, 0.5518], ["O", 0.4197, 0.7084, 0.6493], ["Sc", 0.6408, 0.6057, 0.9079], ["Sc", 0.9107, 0.8875, 0.7536], ["O", 0.8998, 0.9197, 0.8749], ["O", 0.8737, 0.0906, 0.6244], ["O", 0.1364, 0.2318, 0.6116], ["Sc", 0.1584, 0.5284, 0.5138], ["O", 0.5697, 0.3592, 0.7605], ["O", 0.3798, 0.0558, 0.6308], ["Sc", 0.8225, 0.0341, 0.9055], ["O", 0.411, 0.2088, 0.868], ["O", 0.0611, 0.7769, 0.9527], ["O", 0.2647, 0.8728, 0.6798], ["O", 0.1063, 0.0351, 0.8705], ["Sc", 0.2934, 0.0708, 0.8823], ["Sc", 0.6845, 0.1008, 0.5245], ["O", 0.9964, 0.6097, 0.8005], ["Sc", 0.1347, 0.5543, 0.8313], ["O", 0.2659, 0.0558, 0.5639], ["Ca", 0.4394, 0.4449, 0.6464], ["O", 0.0905, 0.6779, 0.6384], ["Ca", 0.8465, 0.4955, 0.7829], ["O", 0.4848, 0.6774, 0.915], ["O", 0.6904, 0.1882, 0.5737], ["O", 0.2493, 0.6268, 0.8715], ["O", 0.5071, 0.7381, 0.5559], ["O", 0.8476, 0.4044, 0.8481], ["O", 0.2219, 0.9912, 0.9344], ["O", 0.2415, 0.8025, 0.6009], ["O", 0.0247, 0.3495, 0.8898], ["O", 0.725, 0.4685, 0.5688], ["Sc", 0.0834, 0.7668, 0.5821], ["O", 0.5523, 0.0192, 0.5533], ["O", 0.3583, 0.3775, 0.476], ["Sc", 0.2157, 0.2384, 0.5604], ["Sc", 0.6504, 0.2246, 0.777], ["Sc", 0.169, 0.493, 0.6884], ["Sc", 0.362, 0.6085, 0.7585], ["Sc", 0.9056, 0.4794, 0.8982], ["O", 0.8606, 0.6064, 0.6401], ["O", 0.2713, 0.9141, 0.7572], ["O", 0.4621, 0.0097, 0.8914], ["O", 0.0312, 0.5791, 0.882], ["Sc", 0.966, 0.6902, 0.6751], ["O", 0.819, 0.3386, 0.6266], ["O", 0.3785, 0.3695, 0.9729], ["O", 0.0258, 0.4037, 0.4888], ["O", 0.4149, 0.5138, 0.8125], ["O", 0.754, 0.8214, 0.7536], ["Sc", 0.7376, 0.2629, 0.676], ["O", 0.7259, 0.1629, 0.7279], ["O", 0.4716, 0.5021, 0.5809], ["Sc", 0.9845, 0.2452, 0.5083], ["O", 0.2183, 0.6546, 0.7928], ["Sc", 0.5357, 0.1125, 0.8504], ["O", 0.6266, 0.4018, 0.6647], ["Ca", 0.9405, 0.7015, 0.5103], ["O", 0.6596, 0.6456, 0.6103], ["O", 0.869, 0.4171, 0.9602], ["O", 0.7871, 0.4208, 0.7188], ["O", 0.9061, 0.7823, 0.57], ["O", 0.6357, 0.1307, 0.6532], ["O", 0.8027, 0.2452, 0.5031], ["O", 0.6829, 0.1167, 0.8817], ["Sc", 0.9739, 0.0207, 0.8282], ["Sc", 0.2529, 0.7156, 0.6588], ["O", 0.3097, 0.5913, 0.5213], ["O", 0.3258, 0.4195, 0.8879], ["O", 0.7981, 0.6103, 0.8919], ["O", 0.7118, 0.7111, 0.5206], ["O", 0.5625, 0.4889, 0.8766], ["O", 0.6411, 0.6021, 0.9677], ["O", 0.6438, 0.6356, 0.6936], ["Sc", 0.625, 0.7229, 0.7431], ["O", 0.6226, 0.1162, 0.4681], ["Sc", 0.61, 0.5871, 0.5524], ["Sc", 0.5463, 0.0197, 0.9395], ["Sc", 0.6188, 0.8571, 0.5503], ["O", 0.2063, 0.3599, 0.7207], ["O", 0.4026, 0.2629, 0.6765], ["Sc", 0.9425, 0.9416, 0.5477], ["O", 0.2007, 0.1201, 0.7355], ["O", 0.017, 0.5591, 0.7146], ["O", 0.2607, 0.5275, 0.6402], ["Sc", 0.3982, 0.867, 0.718], ["Sc", 0.3982, 0.5651, 0.8731], ["O", 0.2329, 0.6359, 0.7151], ["O", 0.888, 0.8329, 0.6554], ["Sc", 0.9837, 0.3021, 0.8274], ["O", 0.5668, 0.8491, 0.7014], ["O", 0.6085, 0.2895, 0.8347], ["O", 0.4444, 0.0332, 0.723], ["O", 0.9126, 0.235, 0.6899], ["Ca", 0.1896, 0.9823, 0.5094], ["O", 0.9572, 0.2823, 0.5642], ["O", 0.314, 0.0143, 0.8281], ["Sc", 0.0492, 0.1715, 0.9057], ["O", 0.1047, 0.2627, 0.9557], ["O", 0.9084, 0.1637, 0.8681], ["O", 0.658, 0.5646, 0.7773], ["Sc", 0.5703, 0.4541, 0.8131], ["O", 0.3057, 0.8548, 0.4796], ["Ca", 0.2093, 0.8504, 0.8206], ["O", 0.443, 0.507, 0.7193], ["Sc", 0.338, 0.0685, 0.773], ["Ca", 0.2164, 0.2106, 0.672], ["O", 0.5293, 0.177, 0.9559], ["O", 0.9828, 0.3457, 0.7635], ["O", 0.451, 0.9024, 0.9721], ["Ca", 0.4774, 0.3267, 0.9137], ["O", 0.0485, 0.3952, 0.6576], ["O", 0.0976, 0.6253, 0.4661], ["Sc", 0.4216, 0.1027, 0.5754], ["Sc", 0.8012, 0.7514, 0.6127], ["Ca", 0.9382, 0.7415, 0.8519], ["O", 0.8678, 0.8575, 0.4779], ["O", 0.1304, 0.0357, 0.662], ["Sc", 0.7612, 0.2527, 0.8544], ["Sc", 0.2264, 0.966, 0.6185], ["O", 0.0352, 0.7954, 0.7209], ["O", 0.7713, 0.9796, 0.5495], ["O", 0.5705, 0.8716, 0.4887], ["Sc", 0.7357, 0.5, 0.6295], ["O", 0.8525, 0.0212, 0.7836], ["Sc", 0.9467, 0.3944, 0.7075], ["Sc", 0.2948, 0.3075, 0.8431], ["O", 0.9691, 0.0103, 0.7164], ["O", 0.8079, 0.2404, 0.7986], ["Ca", 0.3631, 0.6586, 0.5844]]}, "definitions": "The barrier for holes is the channel's valence edge less the insulator's, and that for electrons is the insulator's conduction edge less the channel's. By our own rule, the glass's valence edge passes over one filled level for every 20 anions, which in oxides usually puts it 0.2 to 0.7 eV under the highest, and with nitrogen can put it further. Its conduction edge passes over up to as many empty levels that are spread over fewer than ten atoms.", "run_times": ["r²SCAN and HSE06 on the channel's crystal in our DFT code (8 atoms): 118 s on 16 vCPUs (AMD EPYC).", "melt, quench and vibrations of the glass with PET-MAD, 6 runs (108 atoms): 1,023 to 1,347 s each on 4 vCPUs (Intel Xeon).", "r²SCAN relaxation of the glass in our DFT code, 6 runs (108 atoms): 122 to 393 s each on 16 vCPUs (Intel Xeon).", "levels of the glass in our DFT code, once with HSE06 and twice with dielectric-dependent PBE0, 6 runs (108 atoms): 282 to 488 s each on 16 vCPUs (AMD EPYC, Intel Xeon).", "melt and quench of the insulator on the channel with PET-MAD, 10 runs (256 atoms): 795 to 1,354 s each on 16 vCPUs (Intel Xeon).", "r²SCAN relaxation of the stack in our DFT code, 10 runs (256 atoms): 349 to 762 s each on 16 vCPUs (Intel Xeon)."]}